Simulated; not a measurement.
{"formula": "NH4Li(H2PO4)2", "space_group": "P2_1/c", "property": "spin–orbit splittings at the band edges", "method": {"name": "r²SCAN with spin–orbit coupling", "program": "dft", "known_error": "In our tests on 11 semiconductors with no atom heavier than tellurium, r²SCAN's split-off energies were typically 5% under the measured ones (in Carrier and Wei, arXiv:cond-mat/0403409), while its gaps are usually too narrow, and its spin splittings have had only one test against measurement (Sakano et al., arXiv:1205.3005)."}, "notes": ["The bands, and so the gap, were made self-consistent with spin–orbit coupling, with no atom moved.", "The crystal has an inversion, which with time reversal keeps every level twofold, so no band's spins are split.", "Coordinates of k are in the reciprocal axes of the conventional cell.", "The remaining notes are on the crystal's structure and ground state.", "The gap in r²SCAN+rVV10 is typically 20 to 30% too narrow, by our tests."], "structure": {"cell": {"a": 7.692, "b": 12.565, "c": 7.468, "beta": 102.61}, "sites": [["Li", "4e", 0.166, 0.1012, 0.193], ["P", "4e", 0.1848, 0.1623, 0.5878], ["P", "4e", 0.2457, 0.5801, 0.4623], ["O", "4e", 0.0121, 0.108, 0.6221], ["O", "4e", 0.075, 0.5558, 0.3249], ["O", "4e", 0.1355, 0.2239, 0.0266], ["O", "4e", 0.2068, 0.6825, 0.5743], ["O", "4e", 0.2689, 0.1016, 0.4539], ["O", "4e", 0.3177, 0.0068, 0.0977], ["O", "4e", 0.3252, 0.1613, 0.7772], ["O", "4e", 0.394, 0.6183, 0.362], ["N", "4e", 0.3624, 0.6229, 0.9604], ["H", "4e", 0.0393, 0.0405, 0.6989], ["H", "4e", 0.0765, 0.7006, 0.5466], ["H", "4e", 0.2689, 0.1822, 0.8795], ["H", "4e", 0.3184, 0.6738, 0.0475], ["H", "4e", 0.3114, 0.5479, 0.9705], ["H", "4e", 0.3179, 0.6495, 0.8286], ["H", "4e", 0.4957, 0.0724, 0.1145], ["H", "4e", 0.4995, 0.1194, 0.5068]], "relaxed_in": "r²SCAN+rVV10", "starting_structure": "a calculated one from the Materials Project"}, "values": {"r²SCAN_gap_without_the_coupling_eV": 6.31, "r²SCAN_gap_with_the_coupling_eV": 6.31, "valence_top_at": "zone-boundary point k = (0, 0.5, 0.5)", "conduction_bottom_at": "Γ", "valence_spin_splitting_meV": 0, "valence_spin_splitting_coefficient_α_eV_Å": 0, "conduction_spin_splitting_meV": 0, "conduction_spin_splitting_coefficient_α_eV_Å": 0}, "ground_state": {"method": "r²SCAN+rVV10", "program": "dft", "energy_above_hull_meV_per_atom": 0, "magnetic_order": "none"}, "notes_on_the_results": {"notes": ["Without the coupling, neither edge is a threefold level that lies clear of the other bands, so no split-off energy is given."]}, "run_times": {"this_property": ["r²SCAN single point, 2 runs (80 atoms): 8 s (12 k-points) and 13 s (60 k-points) on 16 vCPUs (AMD EPYC).", "r²SCAN single point with band energies, 2 runs (80 atoms, 12 k-points): 18 s (bands at 28 k-points) and 39 s (bands at 69 k-points) on 16 vCPUs (AMD EPYC).", "r²SCAN+SOC single point with band energies (80 atoms, 12 k-points, with a search for the band edges over many further k-points): 47 s on 16 vCPUs (AMD EPYC).", "Together these used 33 vCPU-minutes."]}}